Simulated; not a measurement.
{"title": "GeH₃SiH₃(g) + H* → SiH₃* + GeH₄(g), at a surface Sn atom next to Ge on H-covered Ge(001)-2×1", "sort": "exchange with a surface group", "process": "epitaxy on Ge from the vapour, or its doping, pretreatment or contamination", "equation": "GeH₃SiH₃(g) + H* → SiH₃* + GeH₄(g)", "surface": "H-covered Ge(001)-2×1: rows of dimers, eight to a cell. Each dangling bond bears H. The site is the two atoms of one dimer (Sn and Ge), which each bear H. The step takes place at the first of those two atoms. In the equation, * marks a group on the surface.", "molecules": ["germylsilane"], "series": [{"series": "exchange with a surface group, as the reaction changes (crystal: Ge; face: (001)-2×1; cover of the other sites: H; at a surface Sn atom next to Ge)", "what_changes": "the reaction", "here": "GeH₃SiH₃(g) + H* → SiH₃* + GeH₄(g)"}, {"series": "exchange with a surface group, as the site's atoms change (reaction: GeH₃SiH₃(g) + H* → SiH₃* + GeH₄(g); crystal: Ge; face: (001)-2×1; cover of the other sites: H)", "what_changes": "the site's atoms", "here": "at a surface Sn atom next to Ge"}], "method": {"slab": "The slab has 7 atomic layers, and was built at the bulk's r²SCAN+rVV10 lattice constants. Its lowest two layers are held, as is the underside's ending of H. The top's reconstruction and cover were chosen, and weren't tested against others. For this record DFT relaxed all but the 64 held atoms of the slab's 160 (SnGe₁₁₁H₄₈), in a periodic cell of 16.00 by 16.00 Å at 90° (2.56 nm²) that is 27.5 Å high.", "dft": "Plane-wave PAW DFT in our DFT code, with a cutoff of 510 eV (around which the plane waves fade out), the single k-point (0.25, 0.25), Gaussian smearing of 0.02 eV and a dipole correction. Each gas is one molecule in a box, at the same cutoff. Structures were converged on r²SCAN+rVV10's own forces, to 0.03 eV/Å unless a doubt says otherwise, by our optimiser, in which a learned potential only chooses the next point. Each energy is then a single point with a search for lower electronic states, magnetic ones included. The values in HSE06-D3(BJ), rev-vdW-DF2, RPBE and ωB97M-V are such single points on r²SCAN+rVV10's structures, and not those methods' own minima or saddles. RPBE has no dispersion term, so can put a state that dispersion binds, as it does a large adsorbed molecule, far too high. The values on a finer k-mesh are single points on the same structures. VASP 6.6.1 repeated r²SCAN+rVV10's single points, with its own PAW datasets and a cutoff of 600 eV.", "search": "Paths were searched with the potential PET-MAD (PET-MAD-S 1.6, learned from r²SCAN without spin), with D3(BJ) added. From 2 choices of reacting atoms it relaxed 144 poses with the bonds half made, tried to climb from 23 of them to saddles, and drove the bonds from 26 other starts, and found 4 paths, repeats included. The choices were of these sorts: the two bonds swap partners; the molecule's Si atom gives one of its own H atoms to the leaving group, and takes the surface's. 3 of the lowest paths were then tried in DFT. The record gives one that runs downhill from the gas if there is one, and otherwise the lowest, preferring those without side reactions. Each saddle has a negative curvature in DFT, and was followed down on both sides. A lower path, or another reaction altogether, may exist. Any barrier between the gas and the path's start wasn't searched for in DFT.", "clusters": "A value “on a cluster” is the slab's in ωB97M-V, plus the named method's less ωB97M-V's on H16Ge4SiSn, which is cut from each structure around the reacting atoms, with H on its 8 cut bonds. A gas is its own cluster. Those runs are our DFT code's, all-electron and scalar-relativistic, with the functionals in x2c-TZVPPall with added diffuse functions, and with no counterpoise correction. CCSD(T) is on restricted Hartree–Fock orbitals, with a frozen core and frozen natural orbitals, in x2c-TZVPPall, and MP2 adds the step to x2c-QZVPPall with diffuse functions, without extrapolating. Whatever the cluster leaves out, such as most of a molecule's binding by dispersion, stays the hybrid's. As a test of the cut, the change from r²SCAN+rVV10 to ωB97M-V in the barrier differs by 0.01 eV between cluster and slab, or 1% of that value.", "zero_point_terms": "They are harmonic, from the vibrations of 14 atoms at and around the reacting bonds, with all the others held. Each is for r²SCAN+rVV10's own states, and needn't suit a method whose value is between others.", "warnings": "The optimiser's points go through the program's interface for dynamics, which can warn of a trajectory's energy whenever the search jumps to an unrelated structure. A real change of electronic state at a given structure shows against its single point, and is then listed as a doubt."}, "known_errors": ["This sort of step hasn't been checked against measurements. Where 17 of our saddles' energies from the gas were set against experiments, mostly for small molecules on silicon and metals, r²SCAN+rVV10 was off by 0.38 eV on average (70% of their mean size), and too low in 16. On the same structures the error was 0.30 eV (55%) in rev-vdW-DF2, 0.28 eV (51%) in RPBE.", "In 94 random steps of this kind, a second search with two to four times the tries found a path more than 0.1 eV lower, or one with no barrier, in 6, where barriers averaged 1.0 eV. Six slower ones hadn't ended, and neither search can find a mechanism that wasn't among its routes.", "On our structures, mostly of non-metals, VASP's single points repeated 133 of r²SCAN+rVV10's barriers to 0.008 eV on average (1% of their mean size), and 159 reaction energies to 0.012 eV (1%). A finer k-mesh moved such values by under 0.01 eV on average (under 1%), and by 0.17 eV at most.", "Energies are electronic ones, extrapolated to no smearing, with no zero-point, thermal or entropy terms and no spin–orbit coupling. They hold for this slab and coverage, and the slab's size wasn't varied for this case."], "doubts": ["Some of these results are doubtful; see the notes after them."], "reacting_bonds": {"site_and_mechanism": "the molecule's Si atom gives one of its own H atoms to the leaving group, and takes the surface's", "bonds_to_form": ["Si162–Sn11", "Si162–H159", "H163–Ge161"], "bonds_to_break": ["Si162–Ge161", "Si162–H163", "Sn11–H159"]}, "outcome": "One saddle was found on the path.", "values": [{"quantity": "barrier", "definition": "The energy of the saddle less that of the adsorbed complex. The path itself starts 0.05 eV above the latter, and no barrier between those two was calculated.", "eV": {"r²SCAN+rVV10": 1.91, "CCSD(T) on a cluster": 2.07, "HSE06-D3(BJ)": 1.92, "rev-vdW-DF2": 1.77, "RPBE": 1.75, "ωB97M-V": 2.0, "r²SCAN+rVV10 on a finer k-mesh": 1.91, "r²SCAN+rVV10 in VASP": 1.92}, "agreement": "The slab's 4 methods with dispersion span 0.23 eV, or 12% of r²SCAN+rVV10's value.", "zero_point_term_to_add_eV": {"r²SCAN+rVV10": -0.07}}, {"quantity": "saddle's energy from the gas", "definition": "The energy of the saddle less that of the reactants apart. It's negative where the saddle lies below the gas's level.", "eV": {"r²SCAN+rVV10": 1.56, "CCSD(T) on a cluster": 1.61, "HSE06-D3(BJ)": 1.39, "rev-vdW-DF2": 1.45, "RPBE": 2.08, "ωB97M-V": 1.53, "r²SCAN+rVV10 on a finer k-mesh": 1.56, "r²SCAN+rVV10 in VASP": 1.56}, "agreement": "The slab's 4 methods with dispersion agree on the sign, and span 0.17 eV, or 11% of r²SCAN+rVV10's value. RPBE, without dispersion, has the same sign as r²SCAN+rVV10.", "zero_point_term_to_add_eV": {"r²SCAN+rVV10": -0.03}}, {"quantity": "reverse barrier", "definition": "The energy of the saddle less that of the path's end.", "eV": {"r²SCAN+rVV10": 2.06, "CCSD(T) on a cluster": 2.19, "HSE06-D3(BJ)": 2.06, "rev-vdW-DF2": 1.94, "RPBE": 2.12, "ωB97M-V": 2.09, "r²SCAN+rVV10 on a finer k-mesh": 2.06, "r²SCAN+rVV10 in VASP": 2.06}, "agreement": "The slab's 4 methods with dispersion span 0.15 eV, or 7% of r²SCAN+rVV10's value.", "zero_point_term_to_add_eV": {"r²SCAN+rVV10": -0.09}}, {"quantity": "largest rise", "definition": "Each method's own largest rise from one state to a later one, between the reactants and the products, among the states that it calculated. In r²SCAN+rVV10 it's from the adsorbed complex to the saddle.", "eV": {"r²SCAN+rVV10": 1.91, "CCSD(T) on a cluster": 2.07, "HSE06-D3(BJ)": 1.92, "rev-vdW-DF2": 1.77, "RPBE": 2.08, "ωB97M-V": 2.0, "r²SCAN+rVV10 on a finer k-mesh": 1.91, "r²SCAN+rVV10 in VASP": 1.92}, "agreement": "The slab's 4 methods with dispersion span 0.23 eV, or 12% of r²SCAN+rVV10's value.", "zero_point_term_to_add_eV": {"r²SCAN+rVV10": -0.07}}, {"quantity": "adsorption energy", "definition": "The energy of the adsorbed complex less that of the reactants apart. It's negative where the gas binds, before it reacts. Only places near the reacting sites were searched.", "eV": {"r²SCAN+rVV10": -0.35, "CCSD(T) on a cluster": -0.46, "HSE06-D3(BJ)": -0.53, "rev-vdW-DF2": -0.32, "RPBE": 0.33, "ωB97M-V": -0.47, "r²SCAN+rVV10 on a finer k-mesh": -0.35, "r²SCAN+rVV10 in VASP": -0.36}, "agreement": "The slab's 4 methods with dispersion agree on the sign, and span 0.21 eV, or 60% of r²SCAN+rVV10's value. RPBE, without dispersion, has the opposite sign to r²SCAN+rVV10.", "zero_point_term_to_add_eV": {"r²SCAN+rVV10": 0.04}}, {"quantity": "reaction energy", "definition": "The energy of the products apart less that of the reactants apart. It's negative where the step releases energy. The surface after was relaxed from this path's end, and may not be in its lowest form.", "eV": {"r²SCAN+rVV10": -0.33, "CCSD(T) on a cluster": -0.36, "HSE06-D3(BJ)": -0.42, "rev-vdW-DF2": -0.35, "RPBE": -0.22, "ωB97M-V": -0.34, "r²SCAN+rVV10 on a finer k-mesh": -0.33, "r²SCAN+rVV10 in VASP": -0.32}, "agreement": "The slab's 4 methods with dispersion agree on the sign, and span 0.09 eV, or 27% of r²SCAN+rVV10's value. RPBE, without dispersion, has the same sign as r²SCAN+rVV10.", "zero_point_term_to_add_eV": {"r²SCAN+rVV10": 0.01}}, {"quantity": "reaction energy before anything leaves", "definition": "The energy of the path's end less that of the reactants apart.", "eV": {"r²SCAN+rVV10": -0.5, "CCSD(T) on a cluster": -0.58, "HSE06-D3(BJ)": -0.67, "rev-vdW-DF2": -0.49, "RPBE": -0.04, "ωB97M-V": -0.56, "r²SCAN+rVV10 on a finer k-mesh": -0.5, "r²SCAN+rVV10 in VASP": -0.5}, "agreement": "The slab's 4 methods with dispersion agree on the sign, and span 0.18 eV, or 36% of r²SCAN+rVV10's value. RPBE, without dispersion, has the same sign as r²SCAN+rVV10.", "zero_point_term_to_add_eV": {"r²SCAN+rVV10": 0.05}}, {"quantity": "desorption energy of what leaves", "definition": "The energy of the products apart less that of the path's end. It includes the surface's relaxation afterwards, and no barrier to it was searched for.", "eV": {"r²SCAN+rVV10": 0.17, "CCSD(T) on a cluster": 0.22, "HSE06-D3(BJ)": 0.25, "rev-vdW-DF2": 0.14, "RPBE": -0.18, "ωB97M-V": 0.22, "r²SCAN+rVV10 on a finer k-mesh": 0.17, "r²SCAN+rVV10 in VASP": 0.18}, "agreement": "The slab's 4 methods with dispersion agree on the sign, and span 0.11 eV, or 65% of r²SCAN+rVV10's value. RPBE, without dispersion, has the opposite sign to r²SCAN+rVV10.", "zero_point_term_to_add_eV": {"r²SCAN+rVV10": -0.04}}], "rate_constants": {"about": "log₁₀ of rates in s⁻¹ over one saddle at one site, by harmonic transition-state theory. Each takes its method's energies, and r²SCAN+rVV10's quantum vibrations of the atoms that the zero-point terms cover, with those under 50 cm⁻¹ raised to that. The spread is that of the methods with dispersion. It isn't the whole error, since tunnelling, other paths, anharmonic motion and the other atoms' entropy are left out. None is given where a barrier is too low for the theory, or from a molecule that the method binds by under 3kT. They haven't been checked against measurements, and aren't rates of growth or etching.", "tables": [{"of": "From the gas over the saddle. It's for a free site and an ideal gas at 1 Torr, and holds while adsorbed molecules mostly desorb again. None is given where they would mostly fill the site.", "rates": [{"celsius": 300, "log10_per_second": {"r²SCAN+rVV10": -11.7, "CCSD(T) on a cluster": -12.1, "HSE06-D3(BJ)": -10.2, "rev-vdW-DF2": -10.7, "RPBE": -16.3, "ωB97M-V": -11.5}, "spread_in_decades": 1.9}, {"celsius": 400, "log10_per_second": {"r²SCAN+rVV10": -9.6, "CCSD(T) on a cluster": -9.9, "HSE06-D3(BJ)": -8.3, "rev-vdW-DF2": -8.7, "RPBE": -13.5, "ωB97M-V": -9.4}, "spread_in_decades": 1.6}, {"celsius": 500, "log10_per_second": {"r²SCAN+rVV10": -8.0, "CCSD(T) on a cluster": -8.3, "HSE06-D3(BJ)": -6.9, "rev-vdW-DF2": -7.3, "RPBE": -11.4, "ωB97M-V": -7.8}, "spread_in_decades": 1.4}]}, {"of": "From the adsorbed complex over the saddle. The molecule can desorb instead, so this doesn't rank gases by how readily they react.", "rates": [{"celsius": 300, "log10_per_second": {"r²SCAN+rVV10": -3.1, "CCSD(T) on a cluster": -4.5, "HSE06-D3(BJ)": -3.2, "rev-vdW-DF2": -1.9, "RPBE": null, "ωB97M-V": -3.9}, "spread_in_decades": 2.6}, {"celsius": 400, "log10_per_second": {"r²SCAN+rVV10": -0.7, "CCSD(T) on a cluster": -1.8, "HSE06-D3(BJ)": -0.8, "rev-vdW-DF2": 0.4, "RPBE": null, "ωB97M-V": -1.3}, "spread_in_decades": 2.2}, {"celsius": 500, "log10_per_second": {"r²SCAN+rVV10": 1.1, "CCSD(T) on a cluster": 0.2, "HSE06-D3(BJ)": 1.1, "rev-vdW-DF2": 2.1, "RPBE": null, "ωB97M-V": 0.6}, "spread_in_decades": 1.9}]}, {"of": "Backwards from the path's end over the saddle. The molecule can desorb instead, so this doesn't rank gases by how readily they react.", "rates": [{"celsius": 300, "log10_per_second": {"r²SCAN+rVV10": null, "CCSD(T) on a cluster": -6.3, "HSE06-D3(BJ)": -5.1, "rev-vdW-DF2": null, "RPBE": null, "ωB97M-V": -5.4}}, {"celsius": 400, "log10_per_second": {"r²SCAN+rVV10": null, "CCSD(T) on a cluster": -3.5, "HSE06-D3(BJ)": -2.5, "rev-vdW-DF2": null, "RPBE": null, "ωB97M-V": -2.8}}, {"celsius": 500, "log10_per_second": {"r²SCAN+rVV10": null, "CCSD(T) on a cluster": null, "HSE06-D3(BJ)": -0.6, "rev-vdW-DF2": null, "RPBE": null, "ωB97M-V": null}}]}]}, "states": {"about": "All of these are r²SCAN+rVV10's, unless a key names another method. An atom's number is its place in the cell, and a bonded neighbour is any atom within about 1.3 times the sum of the covalent radii, which at a saddle can be a mere contact. Energies count from the surface before the step, with any arriving gas far away. An imaginary wavenumber is from DFT's curvature along a direction that the optimiser's model gave, so its size is a lower limit. Stiff vibrations are the harmonic ones above 1300 cm⁻¹, of the atoms around the reacting bonds alone. Bader's charges are left out where their basins were doubtful, and on a slab with covalent bonds between like atoms, where their signs can mislead. Löwdin's are on another scale, and are too positive by the electrons that their orbitals miss, as their mean shows. A slab's gap and edges are those of the whole thin slab at its k-points, surface states and underside included, so they aren't the material's own. Those points omit Γ, so they can overstate even the slab's gap, and serve only to compare states. Where a molecule has no bound empty level, its LUMO is a state of its box. The dipole is the whole cell's, and is positive where its positive end is on top.", "in_order": [{"state": "the surface before the step", "is": "a minimum", "lengths_Å": {"Sn11–H159": 1.72}, "stiff_vibrations_per_cm": [1851, 2051], "bonded_neighbours_Å": {"Sn11": "H159 1.72, Ge23 2.61, Ge27 2.61, Ge12 2.67", "H159": "Sn11 1.72"}, "loewdin_charges_e": {"Sn11": 0.34, "H159": -0.07, "mean of all atoms": 0.03}, "gap_eV": {"r²SCAN+rVV10": 1.78, "HSE06-D3(BJ)": 2.17}, "band_edges_from_the_vacuum_eV": {"r²SCAN+rVV10": {"highest_filled": -5.12, "lowest_empty": -3.34}, "HSE06-D3(BJ)": {"highest_filled": -5.29, "lowest_empty": -3.12}}, "dipole_e_Å": 0.19}, {"state": "the arriving gas", "is": "a molecule of GeSiH₆", "lengths_Å": {"H163–Ge161": 3.19, "Si162–Ge161": 2.36, "Si162–H163": 1.48}, "stiff_vibrations_per_cm": [2136, 2145, 2146, 2218, 2227, 2227], "bonded_neighbours_Å": {"Ge161": "H166 1.52, H167 1.52, H168 1.52, Si162 2.36", "Si162": "H165 1.48, H163 1.48, H164 1.48, Ge161 2.36", "H163": "Si162 1.48"}, "loewdin_charges_e": {"Ge161": 0.24, "Si162": 0.43, "H163": -0.07, "mean of all atoms": 0.05}, "homo_lumo_gap_eV": {"r²SCAN+rVV10": 7.11, "HSE06-D3(BJ)": 7.27}}, {"state": "the adsorbed complex", "is": "a minimum off the path, the lowest that was found with the gas whole, which may lie at another site", "energy_eV": -0.35, "lengths_Å": {"H163–Ge161": 3.22, "Si162–Ge161": 2.38, "Si162–H163": 1.48, "Si162–H154": 2.79, "Ge161–H154": 2.86}, "stiff_vibrations_per_cm": [1843, 2053, 2102, 2124, 2131, 2192, 2208, 2216], "bonded_neighbours_Å": {"H154": "Ge10 1.54", "Ge161": "H167 1.53, H168 1.53, H166 1.53, Si162 2.38", "Si162": "H163 1.48, H165 1.49, H164 1.49, Ge161 2.38", "H163": "Si162 1.48"}, "loewdin_charges_e": {"H154": -0.04, "Ge161": 0.21, "Si162": 0.4, "H163": -0.06, "mean of all atoms": 0.03}, "gap_eV": {"r²SCAN+rVV10": 1.78, "HSE06-D3(BJ)": 2.17}, "dipole_e_Å": 0.18}, {"state": "the path's start", "is": "a minimum", "energy_eV": -0.3, "lengths_Å": {"Si162–Sn11": 4.47, "Si162–H159": 3.25, "H163–Ge161": 3.23, "Si162–Ge161": 2.37, "Si162–H163": 1.49, "Sn11–H159": 1.72}}, {"state": "the saddle", "is": "a saddle", "energy_eV": 1.56, "lengths_Å": {"Si162–Sn11": 3.54, "Si162–H159": 2.65, "H163–Ge161": 1.79, "Si162–Ge161": 2.73, "Si162–H163": 1.57, "Sn11–H159": 1.73}, "angles_deg": {"Ge161–Si162–Sn11": 166, "H163–Si162–Sn11": 155, "H159–Sn11–Si162": 46, "Ge161–Si162–H159": 138, "H163–Si162–H159": 174, "Sn11–H159–Si162": 106, "Si162–Ge161–H163": 33, "Si162–H163–Ge161": 108}, "imaginary_wavenumber_per_cm": 138, "stiff_vibrations_per_cm": [1802, 1843, 2052, 2102, 2126, 2136, 2159, 2169], "bonded_neighbours_Å": {"Sn11": "H159 1.73, Ge27 2.61, Ge23 2.62, Ge12 2.66", "H159": "Sn11 1.73", "Ge161": "H168 1.52, H166 1.52, H167 1.53, H163 1.79, Si162 2.73", "Si162": "H165 1.50, H164 1.51, H163 1.57, Ge161 2.73", "H163": "Si162 1.57, Ge161 1.79"}, "loewdin_charges_e": {"Sn11": 0.34, "H159": -0.08, "Ge161": 0.48, "Si162": 0.1, "H163": -0.03, "mean of all atoms": 0.03}, "gap_eV": {"r²SCAN+rVV10": 1.75, "HSE06-D3(BJ)": 2.14}, "dipole_e_Å": 0.34}, {"state": "the path's end", "is": "a minimum", "energy_eV": -0.5, "lengths_Å": {"Si162–Sn11": 2.57, "Si162–H159": 1.49, "H163–Ge161": 1.52, "Si162–Ge161": 4.09, "Si162–H163": 3.33, "Sn11–H159": 3.34}, "stiff_vibrations_per_cm": [2045, 2140, 2159, 2167, 2168, 2204, 2218, 2226], "bonded_neighbours_Å": {"Sn11": "Si162 2.57, Ge23 2.62, Ge27 2.62, Ge12 2.67", "H159": "Si162 1.49", "Ge161": "H167 1.52, H166 1.52, H168 1.52, H163 1.52", "Si162": "H164 1.48, H165 1.48, H159 1.49, Sn11 2.57", "H163": "Ge161 1.52"}, "loewdin_charges_e": {"Sn11": 0.22, "H159": -0.06, "Ge161": 0.36, "Si162": 0.36, "H163": -0.07, "mean of all atoms": 0.03}, "gap_eV": {"r²SCAN+rVV10": 1.78, "HSE06-D3(BJ)": 2.17}, "dipole_e_Å": 0.24}, {"state": "the surface after the step", "is": "a minimum", "lengths_Å": {"Si162–Sn11": 2.57, "Si162–H159": 1.48, "Sn11–H159": 3.39}, "stiff_vibrations_per_cm": [2046, 2206, 2219, 2221], "bonded_neighbours_Å": {"Sn11": "Si162 2.57, Ge23 2.62, Ge27 2.62, Ge12 2.67", "H159": "Si162 1.48", "Si162": "H164 1.48, H159 1.48, H165 1.48, Sn11 2.57"}, "loewdin_charges_e": {"Sn11": 0.22, "H159": -0.06, "Si162": 0.37, "mean of all atoms": 0.03}, "gap_eV": {"r²SCAN+rVV10": 1.78, "HSE06-D3(BJ)": 2.17}, "band_edges_from_the_vacuum_eV": {"r²SCAN+rVV10": {"highest_filled": -5.09, "lowest_empty": -3.31}, "HSE06-D3(BJ)": {"highest_filled": -5.26, "lowest_empty": -3.09}}, "dipole_e_Å": 0.24}, {"state": "the leaving gas", "is": "a molecule of GeH₄", "lengths_Å": {"H163–Ge161": 1.52}, "stiff_vibrations_per_cm": [2164, 2174, 2175, 2175], "bonded_neighbours_Å": {"Ge161": "H167 1.52, H168 1.52, H166 1.52, H163 1.52", "H163": "Ge161 1.52"}, "loewdin_charges_e": {"Ge161": 0.39, "H163": -0.04, "mean of all atoms": 0.04}, "homo_lumo_gap_eV": {"r²SCAN+rVV10": 8.5, "HSE06-D3(BJ)": 8.66}}]}, "structures": {"about": "Positions in Å of the reacting groups and the atoms that hold them, with the vacuum along +z. The slab is periodic in its plane, so two bonded atoms may be printed a cell apart. The minima and saddles are r²SCAN+rVV10's.", "the path's start": "Sn11 8.74 8.00 15.54; Ge12 11.40 8.00 15.38; Ge23 8.09 5.93 14.08; Ge27 8.09 10.07 14.08; H159 8.17 8.00 17.17; Ge161 3.45 10.25 19.05; Si162 5.60 9.65 18.25; H163 5.77 10.00 16.81; H164 6.64 10.37 19.04; H165 5.79 8.19 18.41; H166 3.37 11.74 19.40; H167 2.35 9.96 18.02; H168 3.13 9.46 20.31", "the saddle": "Sn11 8.79 7.99 15.54; Ge12 11.44 8.00 15.37; Ge23 8.09 5.93 14.09; Ge27 8.10 10.07 14.11; H159 8.30 7.95 17.20; Ge161 4.28 10.15 19.24; Si162 6.12 9.44 17.35; H163 4.76 10.21 17.51; H164 6.88 10.14 18.46; H165 5.72 8.17 18.05; H166 4.37 11.64 19.51; H167 2.84 9.75 18.91; H168 4.81 9.34 20.41", "the path's end": "Sn11 8.72 7.99 15.57; Ge12 11.39 8.00 15.38; Ge23 8.10 5.94 14.06; Ge27 8.09 10.06 14.09; H159 8.79 6.65 18.62; Ge161 4.88 10.30 18.77; Si162 7.95 7.71 18.00; H163 5.63 10.03 17.47; H164 8.10 8.96 18.77; H165 6.53 7.27 18.05; H166 5.13 11.73 19.21; H167 3.39 10.08 18.53; H168 5.37 9.33 19.84"}, "notes_on_the_results": {"doubts": ["Another proposed path, which might be lower, came to nothing in DFT. What stays took another site."]}, "run_times": ["relaxations with the learned potential PET-MAD and D3(BJ) (160 atoms): 27 s on 8 vCPUs (AMD EPYC).", "search for the step's paths with the learned potential PET-MAD and D3(BJ) (168 atoms): 10,315 s on 16 vCPUs (Intel Xeon).", "r²SCAN+rVV10 relaxation in our DFT code, with the learned potential PET-MAD choosing the steps, 5 runs (160 to 168 atoms): 143 to 347 s each on 16 vCPUs (Intel Xeon, Intel Xeon 6975P-C).", "r²SCAN+rVV10 single point in our DFT code, with a search for lower electronic states, 8 runs (160 to 168 atoms): 228 to 818 s each on 16 vCPUs (AMD EPYC, AMD EPYC 9755, Intel Xeon, Intel Xeon 6975P-C, Intel Xeon Platinum 8488C).", "r²SCAN+rVV10 relaxation of a molecule in our DFT code, with the learned potential PET-MAD choosing the steps, 2 runs (5 to 8 atoms): 16 to 19 s each on 8 vCPUs (AMD EPYC).", "r²SCAN+rVV10 single point of a molecule in our DFT code, with a search for lower electronic states, 4 runs (5 to 8 atoms): 16 to 22 s each on 8 vCPUs (AMD EPYC).", "r²SCAN+rVV10 search for saddles and their ends in our DFT code, with the learned potential PET-MAD choosing the steps (168 atoms): 31,242 s on 16 vCPUs (Intel Xeon).", "rev-vdW-DF2 single point of a molecule in our DFT code, with a search for lower electronic states, 2 runs (5 to 8 atoms): 12 to 23 s each on 8 vCPUs (AMD EPYC, Intel Xeon).", "RPBE single point of a molecule in our DFT code, with a search for lower electronic states, 2 runs (5 to 8 atoms): 8 to 13 s each on 8 vCPUs (AMD EPYC, Intel Xeon).", "HSE06-D3(BJ) single point of a molecule in our DFT code, with a search for lower electronic states, 2 runs (5 to 8 atoms): 14 to 26 s each on 8 vCPUs (AMD EPYC, Intel Xeon).", "ωB97M-V single point of a molecule in our DFT code, with a search for lower electronic states, 2 runs (5 to 8 atoms): 35 to 136 s each on 8 vCPUs (AMD EPYC, Intel Xeon).", "rev-vdW-DF2 single point in our DFT code, with a search for lower electronic states (160 atoms): 245 s on 16 vCPUs (AMD EPYC).", "RPBE single point in our DFT code, with a search for lower electronic states (160 atoms): 249 s on 16 vCPUs (Intel Xeon).", "a run of our DFT code that needed more memory, 2 runs (160 atoms): 667 to 1,033 s each on 16 vCPUs (AMD EPYC, Intel Xeon).", "HSE06-D3(BJ) single point in our DFT code, with a search for lower electronic states (160 atoms): 2,155 s on 32 vCPUs (Intel Xeon).", "ωB97M-V single point in our DFT code, with a search for lower electronic states (160 atoms): 3,157 s on 32 vCPUs (AMD EPYC).", "r²SCAN+rVV10 single point in our DFT code, with a search for lower electronic states (160 atoms): 599 s on 60 vCPUs (AMD EPYC).", "rev-vdW-DF2 single points on 4 structures in our DFT code, with a search for lower electronic states (168 atoms): 1,230 s on 16 vCPUs (Intel Xeon).", "RPBE single points on 4 structures in our DFT code, with a search for lower electronic states (168 atoms): 686 s on 16 vCPUs (AMD EPYC).", "HSE06-D3(BJ) single points on 4 structures in our DFT code, with a search for lower electronic states (168 atoms): 170 s on one H100.", "ωB97M-V single points on 4 structures in our DFT code, with a search for lower electronic states (168 atoms): 536 s on one H100.", "r²SCAN+rVV10 single points on 4 structures in our DFT code, with a search for lower electronic states (168 atoms): 1,861 s on 60 vCPUs (AMD EPYC).", "r²SCAN+rVV10 force constants by finite differences in our DFT code, 5 runs (160 to 168 atoms): 1,401 to 12,276 s each on 16 vCPUs (AMD EPYC 9755, Intel Xeon, Intel Xeon 6975P-C).", "r²SCAN+rVV10 force constants by finite differences in our DFT code, 2 runs (5 to 8 atoms): 56 to 204 s each on 8 vCPUs (AMD EPYC, Intel Xeon).", "single points of a molecule or a capped cluster in HSE06-D3(BJ), ωB97M-V, r²SCAN+rVV10, in a triple-zeta basis, in our DFT code, 7 runs (5 to 22 atoms): 3 to 43 s each on 8 vCPUs (AMD EPYC, AMD EPYC 9755, Intel Xeon).", "CCSD(T) of a molecule or a capped cluster in a triple-zeta basis, with MP2 in a quadruple-zeta one, in our DFT code, 2 runs (14 to 17 atoms): 44 to 172 s each on 16 vCPUs (Intel Xeon).", "CCSD(T) of a molecule or a capped cluster in a triple-zeta basis, with MP2 in a quadruple-zeta one, in our DFT code, 2 runs (5 to 8 atoms): 6 to 19 s each on 8 vCPUs (AMD EPYC, Intel Xeon).", "CCSD(T) of a molecule or a capped cluster in a triple-zeta basis, with MP2 in a quadruple-zeta one, in our DFT code, 3 runs (22 atoms): 65 to 92 s each on 32 vCPUs (AMD EPYC, AMD EPYC 9755)."]}